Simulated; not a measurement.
{"formula": "Nb3I7Cl", "space_group": "P3m1", "property": "refractive index and optical absorption", "method": {"name": "r²SCAN+rVV10 by independent particles, moved to HSE06's gap, without excitons, local fields, phonons or spin–orbit coupling", "program": "dft", "known_error": "We have no test on magnets, and in our tests on 54 other crystals with direct gaps over 1.2 eV, it missed the refractive index measured below the gap by 3% on average."}, "notes": ["In a magnet one shift for all transitions is crude, and those within an ion's own shell, which colour many such crystals, are missing. Local fields would lower the index and the absorption most for light polarised perpendicular to its layers. In our tests on four layered semiconductors, that index less the one within the layers was 0.2 to 0.6 too high, so a large birefringence may be half the real one, and a small one many times too small or of the wrong sign. If p, d or f levels of I form a band edge, spin–orbit coupling mixes them, which can brighten a weak or forbidden transition, though not one that parity forbids.", "Spin–orbit coupling, which is left out, may change the gap and this spectrum.", "The onsets share the error of HSE06's gap. We have no test on such magnets, and in our tests on 44 magnetic insulators of 3d metals HSE06 missed the measured gap by 0.7 eV on average.", "The remaining notes are on the crystal's structure and ground state.", "r²SCAN+rVV10 can choose the wrong magnetic order, or give one to a crystal that really has none."], "caution": "Some of these results are doubtful; see the notes after them.", "structure": {"cell": {"a": 7.554, "c": 6.912}, "sites": [["Nb", "3d", 0.2043, 0.7957, 0], ["I", "1a", 0, 0, 0.2087], ["I", "3d", 0.5002, 0.4998, 0.2762], ["I", "3d", 0.8306, 0.1694, 0.7719], ["Cl", "1b", "1/3", "2/3", 0.7419]], "relaxed_in": "r²SCAN+rVV10", "starting_structure": "a calculated one from the Alexandria database"}, "values": {"refractive_index_at_long_wavelengths": 2.95, "electronic_permittivity": 8.7, "refractive_index_at_589_nm": 3.07, "refractive_index_at_589_nm_by_polarisation": {"across c": 3.2, "along c": 2.78}, "birefringence_at_long_wavelengths": 0.549, "birefringence_at_589_nm": 0.417, "abbe_number": null, "onset_of_direct_absorption_at_1_per_μm_eV": 1.12, "onset_above_band_gap_eV": 0.12, "onset_of_direct_absorption_at_10_per_μm_eV": 1.42, "direct_absorption_at_589_nm_per_μm": 3.1, "efficiency_of_an_ideal_solar_cell_0.5_μm_thick_by_direct_absorption_percent": 27.9}, "ground_state": {"method": "r²SCAN+rVV10", "program": "dft", "energy_above_hull_meV_per_atom": 21, "magnetic_order": "antiferromagnetic"}, "notes_on_the_results": {"notes": ["Every transition is moved up by 0.50 eV, which makes the least direct gap 1.12 eV, as in HSE06. The band gap in HSE06 is 0.99 eV, and without phonons nothing is absorbed between the two.", "The transition across r²SCAN+rVV10's least direct gap is forbidden or nearly so: its Kane energy 2|p|²/m is under 0.01 eV. The first transition at that point whose mean Kane energy is 1 eV or more lies 1.87 eV higher.", "The polarisations' onsets lie close together: their spread, from where one reaches 1 per μm to where all do, is 0.01 eV.", "Up to 8 eV, the mean ε₂, smoothed by 0.1 eV, has peaks of 5.0 at 1.5 eV, 9.0 at 3.4 eV, 9.1 at 3.8 eV and 7.2 at 5.8 eV.", "Light of 589 nm lies above the direct gap, so the index there is the real part of a complex one, which we haven't tested and which can change fast with the wavelength. The mean index rises by 0.3126 from 656 to 486 nm, for an Abbe number of 6.7, which doesn't count, since the crystal absorbs at or near those wavelengths.", "Sunlight (AM1.5G) offers 48.6 mA/cm² above the band gap of 0.99 eV, of which a film 500 nm thick on a mirror, with no reflection at its front, absorbs 43.2 by direct transitions. With only the radiative loss of a perfect absorber with that gap, a film's efficiency would be 27.9%.", "The remaining notes are on the crystal's structure and ground state.", "In r²SCAN+rVV10, a gap as narrow as this crystal's is often half the real one, or less."]}, "run_times": {"this_property": ["HSE06 single point with band energies (22 atoms, 18 k-points, bands at 3 k-points, spin-polarised): 2.0 min on 32 vCPUs (AMD EPYC).", "PBEsol+U single point (22 atoms, 9 k-points, spin-polarised): 53 s on 4 vCPUs (Intel Xeon).", "HSE06 single point (22 atoms, 18 k-points, spin-polarised): 73 s on 32 vCPUs (AMD EPYC).", "r²SCAN+rVV10 single point with independent-particle optics (22 atoms, 75 k-points, 314 bands, k·p interpolation between the k-points, spin-polarised): 3.3 min on 16 vCPUs (Intel Xeon).", "r²SCAN+rVV10 single point with independent-particle optics (22 atoms, 75 k-points, 1 k-point for the optics, 66 empty bands, spin-polarised): 2.2 min on 16 vCPUs (Intel Xeon).", "Together these used 3.2 vCPU-hours."]}}